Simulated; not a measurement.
{"formula": "ScTa2Fe3", "space_group": "P4/mmm", "property": "plasma frequency and Fermi velocity", "method": {"name": "r²SCAN", "program": "The DFT code and BoltzTraP2 26.3.1", "known_error": "In our tests on 28 metals, its plasma frequencies missed the measured ones by 13% in the median and were mostly too high, most of all in the magnets Fe and FeSn, at 1.7 and 2.6 times the measured."}, "notes": ["BoltzTraP2 interpolated the bands from 3630 irreducible k-points. The sums over the Fermi surface are at 300 K, without spin–orbit coupling, averaged over magnetic domains. The plasma frequency is Drude's, unscreened. All electrons are taken to have one mean free path λ, which isn't calculated. Correlations that make electrons heavier are left out.", "These are the figures of the magnetic order that is given, and can change much with that order.", "The remaining notes are on the crystal's structure and ground state.", "r²SCAN puts the magnetic metals Cr, Fe and Co too low in energy beside many of their compounds, so one that has been made can seem unstable, most of all where that element is among its competing phases.", "r²SCAN can give a metal moments that are too large, or that the real one lacks, and can choose the wrong order."], "caution": "The crystal's structure or ground state is in some doubt; see the notes after the results.", "structure": {"cell": {"a": 3.055, "c": 9.435}, "sites": [["Sc", "1a", 0, 0, 0], ["Ta", "2g", 0, 0, 0.3338], ["Fe", "1d", 0.5, 0.5, 0.5], ["Fe", "2h", 0.5, 0.5, 0.1868]], "relaxed_in": "r²SCAN", "starting_structure": "a calculated one from the Alexandria database"}, "values": {"plasma_frequency_eV": 3.17, "rms_fermi_velocity_1e5_m_per_s": 3.31, "resistivity_times_mean_free_path_1e-16_ohm_m2": 17.5, "lowest_plasma_frequency_eV": 3.1, "highest_plasma_frequency_eV": 3.2, "resistivity_times_mean_free_path_along_best_axis_1e-16_ohm_m2": 17.4, "resistivity_times_mean_free_path_along_worst_axis_1e-16_ohm_m2": 17.7}, "ground_state": {"method": "r²SCAN", "program": "dft", "energy_above_hull_meV_per_atom": 75, "magnetic_order": "antiferromagnetic"}, "notes_on_the_results": {"notes": ["The plasma frequency is 3.20 eV in the ab plane and 3.10 along c, with a root mean square of 3.17. On their own k-mesh, these sums have 0.51 states per eV and atom at the Fermi level.", "The resistivity times λ is 17.4 × 10⁻¹⁶ Ω m² in the ab plane and 17.7 along c, with a harmonic mean of 17.5.", "The remaining notes are on the crystal's structure and ground state.", "In its magnetic order, a distortion strains the crystal by up to 1.0%, which is averaged out in the structure that is given."]}, "run_times": {"this_property": ["r²SCAN single point with band energies, 17 runs (12 atoms, 512 k-points, spin-polarised): from 25 s (bands at 90 k-points) to 63 s (bands at 320 k-points) on 16 vCPUs (AMD EPYC), summing to 13 min.", "BoltzTraP2, band interpolation and Boltzmann transport, 4 runs (12 atoms, 14 bands): from 6 s (90 irreducible k-points) to 16 s (1,368 irreducible k-points) on 4 vCPUs (AMD EPYC), summing to 35 s.", "BoltzTraP2, band interpolation and Boltzmann transport (12 atoms, 14 bands, 3,630 irreducible k-points): 2.5 min on 32 vCPUs (AMD EPYC).", "Together these used 5.0 vCPU-hours."]}}